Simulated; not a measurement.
{"formula": "YAu2In3", "space_group": "Pmc2_1", "property": "Mössbauer parameters", "of": {"nucleus": "197Au"}, "method": {"name": "r²SCAN", "program": "dft", "known_error": "Those of linear gold(I) were 11 to 38% too small, and those of square-planar gold(III) up to 1.9 mm/s off, most of all where the measured one is near zero."}, "notes": ["Spin–orbit coupling is left out, which can move the gradients at and beside Au and In. In our tests it moved some heavy elements' by next to nothing, and Bi's in Bi₂Se₃ by over half.", "Where the asymmetry is near 1, the signs and Vzz's axis say little.", "The line was fitted to shifts from −1.47 to +2.45 mm/s, so one outside that range may be further off."], "caution": "Some of these results are doubtful; see the notes after them.", "values": {"sites": {"Au1": {"isomer_shift_mm_per_s": null, "quadrupole_splitting_mm_per_s": 1.58, "Vzz_1e21_V_per_m2": 13.8, "asymmetry": 0.73, "Vzz_axis": "at 89° to its shortest bond (to In)"}, "Au2": {"isomer_shift_mm_per_s": null, "quadrupole_splitting_mm_per_s": 0.78, "Vzz_1e21_V_per_m2": 6.64, "asymmetry": 0.81, "Vzz_axis": "at 66° to its shortest bond (to In)"}}}, "structure": {"cell": {"a": 4.366, "b": 8.308, "c": 7.468}, "sites": [["Y", "2a", 0, 0.082, 0], ["Au", "2a", 0, 0.3858, 0.2315], ["Au", "2b", 0.5, 0.115, 0.7156], ["In", "2a", 0, 0.3064, 0.6145], ["In", "2b", 0.5, 0.1984, 0.336], ["In", "2b", 0.5, 0.4075, 0.9394]], "relaxed_in": "r²SCAN", "starting_structure": "a calculated one from the Alexandria database"}, "ground_state": {"method": "r²SCAN", "program": "dft", "energy_above_hull_meV_per_atom": 57, "magnetic_order": "none"}, "notes_on_the_results": {"notes": ["The parameters are for atoms at rest. Velocities are for the γ ray of 77.3 keV. The splitting has the sign of eQVzz, for the ground level's tabulated quadrupole moment Q of +547 mb (Stone, IAEA, INDC(NDS)-0833, 2021). A site's number counts its element's sites in the structure's order.", "At Au1 the isomer shift comes out as +4.17 mm/s.", "At Au2 the isomer shift comes out as +4.46 mm/s.", "At Au2, a coarser mesh of k-points changes the quadrupole splitting by 0.06 mm/s.", "By Löwdin's projections in the DFT code, Au1's d orbitals hold 9.60 electrons, and dxy + dx²−y² − (dxz + dyz)/2 − dz² is −0.02, with z along the axis of Vzz; Au2's d orbitals hold 9.59 electrons, and dxy + dx²−y² − (dxz + dyz)/2 − dz² is −0.02, with z along the axis of Vzz. These counts move charge from anions to cations, so they compare only between sites with like neighbours, and to about 0.03 electron. A positive imbalance makes Vzz more positive, but uneven p orbitals, which aren't counted, often outweigh it.", "The isomer shift is against a source in Pt, from the density at the nucleus by a straight line that is fitted to the measured shifts of 12 sites. It misses those by nearly a fifth of their range, so the shift isn't given as a value."]}, "run_times": {"this_property": ["r²SCAN single point with electric field gradients (12 atoms, 720 k-points): 1.8 min on 4 vCPUs (Intel Xeon).", "r²SCAN single point with electric field gradients on a coarser k-mesh as a check (12 atoms, 320 k-points): 36 s on 4 vCPUs (Intel Xeon).", "r²SCAN single point (12 atoms, 320 k-points): 2.7 min on 4 vCPUs (Intel Xeon).", "Together these used 21 vCPU-minutes."]}}